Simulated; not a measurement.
{"formula": "CsCdInTe3", "space_group": "C2/c", "property": "relaxed structure and ground state", "method": {"name": "rVV10", "program": "VASP 6.6.1", "in_general": "The crystal is relaxed with density functional theory in VASP, a plane-wave PAW code, using rVV10, a nonlocal van der Waals functional, with spin. DFT starts from a learned potential's guess (PET-MAD or PET-OMat) where that lies near the starting structure, and from the starting structure too where the guess goes far. A few collinear magnetic orders are tried wherever a moment survives, and the relaxation keeps the starting symmetry unless such an order lowers it. All this is at 0 K, for perfectly ordered crystals, without zero-point energy, spin–orbit coupling or a Hubbard U. VASP gives the energies, forces and stresses, and our own optimiser moves the atoms and the cell, with the stress corrected for the finite cutoff.", "caveats": ["Spin–orbit coupling, which is left out, may narrow this gap. In our tests on 257 tellurides, pooled over methods from PBE and r²SCAN to hybrids and G₀W₀, it took 0.2 eV off the gap in the median, and up to 0.6."]}, "values": {"volume_Å3_per_atom": 41.51, "density_g_per_cm3": 4.95, "formation_energy_eV_per_atom": -0.621, "band_gap_eV": 1.01, "least_direct_gap_eV": 1.01, "magnetic_order": "none"}, "structure": {"cell": {"a": 12.737, "b": 12.737, "c": 24.77, "beta": 97.41}, "sites": [["Cs", "8f", 0.0814, 0.3128, 0.0764], ["Cs", "8f", 0.1687, 0.0628, 0.4239], ["Cd", "4e", 0, 0.4386, 0.25], ["Cd", "4e", 0, 0.9367, 0.25], ["Cd", "8f", 0.2491, 0.3123, 0.7501], ["In", "8f", 0.0324, 0.3124, 0.8791], ["In", "8f", 0.2175, 0.0624, 0.6205], ["Te", "8f", 0.0741, 0.1878, 0.5486], ["Te", "8f", 0.0944, 0.0749, 0.1776], ["Te", "8f", 0.1196, 0.4497, 0.6786], ["Te", "8f", 0.1309, 0.3003, 0.3224], ["Te", "8f", 0.1553, 0.1748, 0.8215], ["Te", "8f", 0.1751, 0.437, 0.9513]], "relaxed_in": "rVV10", "starting_structure": "a measured one from the Crystallography Open Database", "before_relaxation": {"space_group": "C2/c", "cell": {"a": 12.523, "b": 12.517, "c": 24.441, "beta": 97.38}, "sites": [["Cs", "8f", 0.0813, 0.3122, 0.0762], ["Cs", "8f", 0.1681, 0.0627, 0.4238], ["Cd", "4e", 0, 0.4395, 0.25], ["Cd", "4e", 0, 0.9357, 0.25], ["Cd", "8f", 0.2478, 0.3127, 0.75], ["In", "8f", 0.0321, 0.3124, 0.8782], ["In", "8f", 0.218, 0.0625, 0.6221], ["Te", "8f", 0.0756, 0.1875, 0.552], ["Te", "8f", 0.0979, 0.0718, 0.1795], ["Te", "8f", 0.1172, 0.4477, 0.6793], ["Te", "8f", 0.1331, 0.3033, 0.3205], ["Te", "8f", 0.1525, 0.1774, 0.8206], ["Te", "8f", 0.1746, 0.4374, 0.9479]]}}, "measured": ["Measured at an unlisted temperature: a = 12.523 Å, b = 12.517 Å, c = 24.441 Å and β = 97.38° (Li et al., Chemistry of Materials, 2013; COD 4001777). The relaxed volume is 4.9% larger. In the measured cell, the relaxed fractional coordinates put every atom within 0.09 Å of its measured place."], "notes_on_the_results": {"notes": ["Relaxed CsCdInTe₃: space group C2/c, 48 atoms in the primitive cell, 41.51 Å³ per atom, 4.95 g/cm³", "Neighbours: Cs1 and Cs2 have 8 Te (6 at 3.80 to 3.94 and 2 at 4.55 to 4.56 Å) and 2 Cs at 4.50 Å. Cd1, Cd2 and Cd3 have 4 Te at 2.86 to 2.89 Å [CdTe₄ tetrahedron, angles 103 to 120°]. In1 and In2 have 4 Te at 2.84 to 2.87 Å [InTe₄ tetrahedron, angles 103 to 121°]. Te1 and Te6 have 2 In at 2.86 to 2.87 Å (104° apart) and 4 Cs (2 at 3.80 to 3.81 and 2 at 4.55 to 4.56 Å). Te2, Te3, Te4 and Te5 have 1 In at 2.84 to 2.85 Å, 2 Cd at 2.86 to 2.89 Å and 2 Cs at 3.92 to 3.94 Å.", "Formation energy: −0.621 eV per atom, from bcc Cs (space group Im-3m), hcp Cd (space group P6_3/mmc), fcc In (space group Fm-3m, not its usual form) and trigonal Te (space group P3_121).", "Magnetism: no moments survive from a start with parallel spins.", "Band gap (rVV10): 1.01 eV, direct, at Γ. Spin–orbit coupling, which is left out, may narrow this gap. In our tests on 257 tellurides, pooled over methods from PBE and r²SCAN to hybrids and G₀W₀, it took 0.2 eV off the gap in the median, and up to 0.6."]}, "run_times": {"this_calculation": ["The learned potential PET-MAD, first guess at the structure, which DFT may not use (48 atoms): 14 s on 4 vCPUs (AMD EPYC).", "VASP, rVV10 single point (48 atoms, 4 k-points, spin-polarised, light settings): 15 min on 32 vCPUs (Intel Xeon).", "The learned potential PET-OMat, finite-difference Hessian to precondition DFT's relaxation, 2 runs (48 atoms): 16 to 17 s each on 4 vCPUs (AMD EPYC).", "VASP, rVV10 relaxation, 2 runs (48 atoms): 72 min (15 k-points, 3 steps) and 1.8 h (9 k-points, 5 steps) on 32 vCPUs.", "VASP, rVV10 single point with band energies (48 atoms, 9 k-points, bands at 54 k-points): 2.3 h on 32 vCPUs (Intel Xeon).", "Together these used 179 vCPU-hours."]}}